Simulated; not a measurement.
{"formula": "Pd3In2", "space_group": "P6_3/mmc", "property": "electric field gradients and quadrupole couplings", "method": {"name": "r²SCAN", "program": "our DFT code", "known_error": "In our tests on 74 crystals, 83 quadrupole couplings of various elements lay typically 10% from the measured ones, and within 25% four times in five, though small ones can be far off."}, "notes": ["The gradients are for atoms at rest. Vzz is the tensor's principal value of largest size. A coupling is the size of eQVzz/h, for the isotope's tabulated quadrupole moment Q (Stone, IAEA, INDC(NDS)-0833, 2021). A site's number counts its element's sites in the structure's order.", "Spin–orbit coupling is left out, which can move the gradients at and beside In. In our tests it moved some heavy elements' by next to nothing, and Bi's in Bi₂Se₃ by over half.", "The gradient at Pd is what is left of large parts that cancel. In our repeats of gradients over 0.3 × 10²¹ V/m² that passed our other checks, our DFT code's and VASP's sizes differed by over a quarter at 3 of 36 sites of Pd and 12 of 55 of Pt."], "caution": "Some of these results are doubtful; see the notes after them.", "values": {"sites": {"Pd": {"Vzz_1e21_V_per_m2": -7.11, "asymmetry": 0.59, "isotope": "105Pd", "quadrupole_coupling_size_MHz": 113, "highest_NQR_line_MHz": 32.1}, "In1": {"Vzz_1e21_V_per_m2": -19.8, "asymmetry": 0.0, "Vzz_axis": "along c", "isotope": "115In", "quadrupole_coupling_size_MHz": 369, "highest_NQR_line_MHz": 61.6}, "In2": {"Vzz_1e21_V_per_m2": -23.3, "asymmetry": 0.0, "Vzz_axis": "along c", "isotope": "115In", "quadrupole_coupling_size_MHz": 435, "highest_NQR_line_MHz": 72.6}, "In3": {"Vzz_1e21_V_per_m2": 12.6, "asymmetry": 0.0, "Vzz_axis": "along c", "isotope": "115In", "quadrupole_coupling_size_MHz": 235, "highest_NQR_line_MHz": 39.1}}}, "structure": {"cell": {"a": 5.626, "c": 13.597}, "sites": [["Pd", "12k", 0.1655, 0.331, 0.089], ["In", "2b", 0, 0, 0.25], ["In", "2c", "1/3", "2/3", 0.25], ["In", "4f", "1/3", "2/3", 0.5827]], "relaxed_in": "r²SCAN", "starting_structure": "a guess, made by putting other elements into another crystal's structure, and relaxing or resizing it with learned potentials"}, "ground_state": {"method": "r²SCAN", "program": "our DFT code", "energy_above_hull_meV_per_atom": 27, "magnetic_order": "none"}, "notes_on_the_results": {"notes": ["By Löwdin's projections, In1's p orbital along the axis of Vzz holds 0.77 electrons, and the two across it 0.54 each on average; In2's p orbital along the axis of Vzz holds 0.85 electrons, and the two across it 0.55 each on average; In3's p orbital along the axis of Vzz holds 0.51 electrons, and the two across it 0.68 each on average. These counts move charge from anions to cations, so they compare only between sites with like neighbours, and to about 0.03 electron. In our tests such counts followed large changes of a gradient, but not always those of about 10%.", "At Pd, a coarser mesh of k-points may change the gradient by up to a quarter, or by 0.04 × 10²¹ V/m² where it is small."]}, "run_times": {"this_property": ["Our DFT code, r²SCAN single point with electric field gradients, 2 runs (20 atoms): 14 s (720 k-points) and 16 s (324 k-points) on 16 vCPUs.", "Our DFT code, r²SCAN single point (20 atoms, 324 k-points): 14 s on 16 vCPUs (AMD EPYC).", "Together these used 12 vCPU-minutes."]}}